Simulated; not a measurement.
{"formula": "V2CuAl3", "space_group": "P6_3/mmc", "property": "electric field gradients and quadrupole couplings", "method": {"name": "r²SCAN", "program": "dft", "known_error": "In our tests on 74 crystals, none a known magnet or with a U, 83 quadrupole couplings lay typically 10% from the measured ones, but small ones can be far off, and in four salts with nearly degenerate d orbitals Fe's Mössbauer splittings were mostly 1.6 to 3 times too large."}, "notes": ["The gradients are for atoms at rest. Vzz is the tensor's principal value of largest size. A coupling is the size of eQVzz/h, for the isotope's tabulated quadrupole moment Q (Stone, IAEA, INDC(NDS)-0833, 2021).", "The gradients are those of the magnetic state, whose order, uneven filling of the orbitals or slight distortion can give a site a gradient or an asymmetry that the structure's symmetry forbids. Where it makes a site's atoms differ, the largest is given. An NQR line leaves out the hyperfine field of that order, which would split it.", "The remaining notes are on the crystal's structure and ground state.", "r²SCAN can choose the wrong magnetic order, or give one to a crystal that really has none."], "caution": "The crystal's structure or ground state is in some doubt; see the notes after the results.", "values": {"sites": {"V": {"Vzz_1e21_V_per_m2": -2.7, "asymmetry": 0.0, "isotope": "51V", "quadrupole_coupling_size_MHz": 3.39, "highest_NQR_line_MHz": 0.726}, "Cu": {"Vzz_1e21_V_per_m2": 1.58, "asymmetry": 0.0, "Vzz_axis": "along c", "isotope": "63Cu", "quadrupole_coupling_size_MHz": 8.41, "highest_NQR_line_MHz": 4.21}, "Al": {"Vzz_1e21_V_per_m2": 0.6, "asymmetry": 0.4, "isotope": "27Al", "quadrupole_coupling_size_MHz": 2.11, "highest_NQR_line_MHz": 0.616}}}, "structure": {"cell": {"a": 5.068, "c": 7.724}, "sites": [["V", "4f", "1/3", "2/3", 0.0706], ["Cu", "2a", 0, 0, 0], ["Al", "6h", 0.8307, 0.6614, 0.25]], "relaxed_in": "r²SCAN", "starting_structure": "a calculated one from the Alexandria database"}, "ground_state": {"method": "r²SCAN", "program": "dft", "energy_above_hull_meV_per_atom": 7, "magnetic_order": "antiferromagnetic"}, "notes_on_the_results": {"notes": ["By Löwdin's projections, Cu's d orbitals hold 9.70 electrons, and dxy + dx²−y² − (dxz + dyz)/2 − dz² is +0.05, with z along the axis of Vzz. These counts move charge from anions to cations, so they compare only between sites with like neighbours, and to about 0.03 electron. A positive imbalance makes Vzz more positive, but uneven p orbitals, which aren't counted, often outweigh it.", "The remaining notes are on the crystal's structure and ground state.", "Calculated moments can open a gap as narrow as this crystal's in one that is really a metal, as r²SCAN's do in TaSe₂, though a real gap may also be wider."]}, "run_times": {"this_property": ["r²SCAN single point with electric field gradients (12 atoms, 320 k-points, spin-polarised): 86 s on 4 vCPUs (Intel Xeon).", "r²SCAN single point (12 atoms, 320 k-points, spin-polarised): 71 s on 4 vCPUs (Intel Xeon).", "Together these used 10 vCPU-minutes."]}}